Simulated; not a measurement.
{"formula": "Ag2ScTe3", "space_group": "P2_1/m", "property": "electric field gradients and quadrupole couplings", "method": {"name": "r²SCAN+rVV10", "program": "dft", "known_error": "In our tests on 74 crystals, 83 quadrupole couplings of various elements lay typically 10% from the measured ones, and within 25% four times in five, though small ones can be far off."}, "notes": ["The gradients are for atoms at rest. Vzz is the tensor's principal value of largest size. A coupling is the size of eQVzz/h, for the isotope's tabulated quadrupole moment Q (Stone, IAEA, INDC(NDS)-0833, 2021). A site's number counts its element's sites in the structure's order.", "Spin–orbit coupling is left out, which can move the gradients at and beside Te. In our tests it moved some heavy elements' by next to nothing, and Bi's in Bi₂Se₃ by over half."], "caution": "Some of these results are doubtful; see the notes after them.", "structure": {"cell": {"a": 7.822, "b": 3.951, "c": 10.987, "beta": 99.1}, "sites": [["Ag", "2e", 0.0626, 0.25, 0.4178], ["Ag", "2e", 0.6027, 0.25, 0.0765], ["Sc", "2e", 0.2214, 0.25, 0.7081], ["Te", "2e", 0.5792, 0.25, 0.8156], ["Te", "2e", 0.7054, 0.25, 0.4783], ["Te", "2e", 0.9569, 0.25, 0.1642]], "relaxed_in": "r²SCAN+rVV10", "starting_structure": "a calculated one from the Alexandria database"}, "values": {"sites": {"Ag1": {"Vzz_1e21_V_per_m2": -4.53, "asymmetry": 0.25}, "Ag2": {"Vzz_1e21_V_per_m2": -3.86, "asymmetry": 0.81}, "Sc": {"Vzz_1e21_V_per_m2": 1.71, "asymmetry": 0.7, "Vzz_axis": "at 28° to its shortest bond (to Te)", "isotope": "45Sc", "quadrupole_coupling_size_MHz": 9.12, "highest_NQR_line_MHz": 1.85}, "Te1": {"Vzz_1e21_V_per_m2": 36.9, "asymmetry": 0.91}, "Te2": {"Vzz_1e21_V_per_m2": -22.9, "asymmetry": 0.87}, "Te3": {"Vzz_1e21_V_per_m2": 18.1, "asymmetry": 0.05}}}, "ground_state": {"method": "r²SCAN+rVV10", "program": "dft", "energy_above_hull_meV_per_atom": 92, "magnetic_order": "none"}, "notes_on_the_results": {"notes": ["At Ag1, Ag2, Te1, Te2 and Te3, a coarser mesh of k-points may change the gradient by up to a quarter, or by 0.04 × 10²¹ V/m² where it is small.", "Where the asymmetry is near 1, Vzz's sign and axis say little."]}, "run_times": {"this_property": ["r²SCAN+rVV10 single point with electric field gradients, 2 runs (12 atoms): 39 s (294 k-points) and 54 s (560 k-points) on 16 vCPUs (Intel Xeon)."]}}